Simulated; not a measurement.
{"formula": "Ba3TeS2", "space_group": "P-3m1", "property": "quasiparticle band gap", "method": {"name": "G₀W₀ from r²SCAN, without phonons or spin–orbit coupling, but for the values that name the coupling", "program": "dft", "known_error": "In our tests on 16 semiconductors with heavy atoms, none an oxide, G₀W₀ from r²SCAN missed the measured band gap by 0.2 eV on average without spin–orbit coupling, and by 0.13 with it."}, "notes": ["For the gap with spin–orbit coupling, each band edge is moved as the coupling moves it in r²SCAN.", "Excitons absorb light below this gap: by some tens of meV in a covalent semiconductor, by up to several tenths of an eV in an oxide, and by 1 to 4 eV where molecular ions or separate groups, such as NO₂⁻ or VO₄³⁻, hold them.", "The DFT code gives the quasiparticle levels, and our own scripts extrapolate them in plane waves and k-points and interpolate them onto a denser mesh of k-points."], "values": {"band_gap_eV": 3.01, "gap_type": "indirect", "valence_top_at": "Γ", "conduction_bottom_at": "M", "least_direct_gap_eV": 3.37, "least_direct_gap_at": "M", "numerical_error_eV": 0.06, "quasiparticle_weight_at_valence_top": 0.78, "quasiparticle_weight_at_conduction_bottom": 0.81, "gap_between_the_same_states_in_r²SCAN_eV": 1.87, "gap_between_the_same_states_with_bare_exchange_eV": 7.6, "band_gap_with_spin_orbit_eV": 2.79, "least_direct_gap_with_spin_orbit_eV": 3.27}, "structure": {"cell": {"a": 4.654, "c": 11.467}, "sites": [["Ba", "1a", 0, 0, 0], ["Ba", "2d", "1/3", "2/3", 0.3124], ["Te", "1b", 0, 0, 0.5], ["S", "2d", "1/3", "2/3", 0.8436]], "relaxed_in": "r²SCAN+rVV10", "starting_structure": "a calculated one from the Open Quantum Materials Database"}, "ground_state": {"method": "r²SCAN+rVV10", "program": "dft", "energy_above_hull_meV_per_atom": 27, "band_gap_eV": 1.82, "band_gap_with_spin_orbit_eV": 1.59, "magnetic_order": "none"}, "notes_on_the_results": {"notes": ["G₀W₀ starts from r²SCAN without rVV10, whose gap on this structure is 1.87 eV.", "On 32 k-points, with the screening and the empty bands cut off at 100 eV, G₀W₀'s gap is an unconverged 2.80 eV. Extrapolating the mesh, from 9 and 32 points, changes that by +0.01 eV. Extrapolating the basis, by runs with harder PAW files and cutoffs of up to 260 eV on a coarser mesh, and by a remainder that is fitted to higher cutoffs in small cells, changes it by +0.20 eV. The numerical error is about ±0.06 eV, mostly from the basis."]}, "run_times": {"this_property": ["G₀W₀@r²SCAN quasiparticle energies with their ground state, 6 runs (6 atoms): from 11 s (4 k-points, 517 bands, 100 eV screening cutoff) to 1.7 min (4 k-points, 2,076 bands, 260 eV screening cutoff) on 4 vCPUs (Intel Xeon), summing to 3.5 min.", "r²SCAN+rVV10 single point with band energies (6 atoms, 50 k-points, bands at 6 k-points): 5 s on 4 vCPUs (Intel Xeon).", "r²SCAN single point, 2 runs (6 atoms): 5 s (50 k-points) and 10 s (243 k-points) on 4 vCPUs (AMD EPYC).", "r²SCAN single point with band energies, 2 runs (6 atoms, 50 k-points): 8 s (bands at 20 k-points) and 10 s (bands at 52 k-points) on 4 vCPUs (AMD EPYC).", "r²SCAN+SOC single point with band energies (6 atoms, 50 k-points, with a search for the band edges over many further k-points): 6 s on 16 vCPUs (Intel Xeon).", "Together these used 18 vCPU-minutes."]}}